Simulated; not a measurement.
{"formula": "La2Ir3ZnGe4", "space_group": "P-4m2", "property": "optical response and colour of a metal", "method": {"name": "r²SCAN", "program": "dft", "known_error": "In our tests on 21 metals, its reflectance near 633 nm missed the measured one by 4 percentage points in the median, but by 19 to 28 in copper, TiN and AuAl₂, and in an earlier test by 38 in VN."}, "notes": ["The spectrum is that of independent particles, without local fields or spin–orbit coupling. The free electrons' damping isn't calculated, but taken as 0.1 eV. The transitions between bands are smeared by 0.1 eV, and their lifetimes, which would smooth peaks and dips, are left out.", "A reflectance is a flat surface's at normal incidence, and the colour is that of its mirror reflection in daylight. They and ε are means over polarisations. The film is free-standing and has that mean ε, and the sunlight is AM1.5G. The sphere is far smaller than the wavelength, and a value for a range is a mean over photon energy.", "r²SCAN misplaces the f levels of La, so the transitions from or to them are unreliable.", "The lowest plasmon is taken as the first energy at which ε₁ rises through zero with an ε₂ under 2, or under 5 if that zero is sharp. The strongest peak of energy loss can lie far higher. Over 8 eV ε₁ often grazes zero, so the plasmon can be many eV wide, and another zero could have counted. Its energy hasn't been tested against measurement."], "values": {"unscreened_plasma_energy_of_free_electrons_eV": 3.83, "least_unscreened_plasma_energy_over_polarisations_eV": 2.05, "polarisation_of_plasmon_and_onset": "across c", "lowest_plasmon_eV": 15.73, "interband_onset_eV": null, "reflectance_percent": {"450 nm": 40, "550 nm": 46, "633 nm": 50, "650 nm": 52}, "permittivity_at_633_nm": {"ε1": -2.4, "ε2": 12}, "interband_ε2": {"0.5 eV": 66, "0.75 eV": 51, "1 eV": 30, "1.25 eV": 31, "1.5 eV": 21, "2 eV": 12, "3 eV": 9.9, "5 eV": 9.5}, "plasmonic_quality_−ε1/ε2_at_633_nm": 0.19, "colour_CIELAB": {"L*": 74, "a*": 1, "b*": 8, "C*": 8}, "sunlight_absorbed_by_an_opaque_piece_percent": 43, "daylight_through_a_10_nm_film_percent": 36, "width_of_hyperbolic_range_eV": 0.0, "absorption_of_a_small_sphere_in_water_um2_per_um3": {"400 to 700 nm": 21, "700 to 1350 nm": 6.1}, "mean_interband_ε2_from_800_to_2500_nm": 38}, "structure": {"cell": {"a": 4.326, "c": 10.166}, "sites": [["La", "2g", 0, 0.5, 0.2559], ["Ir", "1a", 0, 0, 0], ["Ir", "2g", 0, 0.5, 0.6221], ["Zn", "1b", 0.5, 0.5, 0], ["Ge", "1c", 0.5, 0.5, 0.5], ["Ge", "1d", 0, 0, 0.5], ["Ge", "2g", 0, 0.5, 0.864]], "relaxed_in": "r²SCAN", "starting_structure": "a calculated one from the Alexandria database"}, "ground_state": {"method": "r²SCAN", "program": "dft", "energy_above_hull_meV_per_atom": 52, "magnetic_order": "none"}, "notes_on_the_results": {"notes": ["The free electrons' plasma energy is 3.83 eV (4.5 across c and 2.0 along c). The plasmon is given for light polarised across c, where the crystal conducts best. That polarisation's ε₁ first rises through zero at 2.04 eV, but with an ε₂ of 12 that is too damped to count as a plasmon. The lowest zero that is sharp, or has little loss, is the plasmon at 15.73 eV.", "For light polarised across c, the ε₂ of the transitions between bands is already over 1 at 0.3 eV, the lowest energy that is looked at, so no onset is given. A clear window, in which it stays under 1 just above the plasmon, is looked for only where the plasmon lies under 5 eV.", "At 633 nm, by axis, ε is −0.51 + 12i across c and −6.1 + 14i along c. Depending on the polarisation, it reflects 46% across c and 58% along c, a contrast of 13 points by the unrounded values.", "The absorption of a small sphere of it in water has no strong, clear peak between 0.5 and 5 eV, but rises to 47 μm² per μm³ by 5 eV. The sphere's plasmon needs ε₁ near −3.5 and a small ε₂.", "From 4.79 eV to 5.36 eV, ε₁ is negative for one polarisation and positive for another, and that is the widest of several such stretches. But to count as hyperbolic it has to be larger in size than ε₂ in both, and no such range is 0.05 eV wide. Within that stretch it comes nearest at 5.00 eV, where ε is 1.5 + 9.6i across c and −1.4 + 9.4i along c."]}, "run_times": {"this_property": ["r²SCAN single point with independent-particle optics (10 atoms, 294 k-points, 147-point k-mesh for the optics, 169 bands, k·p interpolation between the k-points): 1.8 min on 4 vCPUs (AMD EPYC)."]}}